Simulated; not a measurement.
{"formula": "Li2CaMnCl6", "space_group": "R3", "property": "electric field gradients and quadrupole couplings", "method": {"name": "r²SCAN+U (U = 1.7 eV on Mn)", "program": "dft", "known_error": "In our tests on 74 crystals, none a known magnet or with a U, 83 quadrupole couplings lay typically 10% from the measured ones, but small ones can be far off, and in four salts with nearly degenerate d orbitals Fe's Mössbauer splittings were mostly 1.6 to 3 times too large."}, "notes": ["The gradients are for atoms at rest. Vzz is the tensor's principal value of largest size. A coupling is the size of eQVzz/h, for the isotope's tabulated quadrupole moment Q (Stone, IAEA, INDC(NDS)-0833, 2021). A site's number counts its element's sites in the structure's order.", "The gradients are those of the magnetic state, whose order, uneven filling of the orbitals or slight distortion can give a site a gradient or an asymmetry that the structure's symmetry forbids. Where it makes a site's atoms differ, the largest is given. An NQR line leaves out the hyperfine field of that order, which would split it.", "The remaining notes are on the crystal's structure and ground state.", "In our tests on five chlorides and bromides, the gap in r²SCAN with a U was up to 1.5 eV too narrow.", "r²SCAN+U can choose the wrong magnetic order, or give one to a crystal that really has none."], "caution": "Some of these results are doubtful; see the notes after them.", "values": {"sites": {"Li1": {"Vzz_1e21_V_per_m2": 0.031, "asymmetry": 0.0, "isotope": "7Li", "quadrupole_coupling_size_MHz": 0.03, "highest_NQR_line_MHz": 0.015}, "Li2": {"Vzz_1e21_V_per_m2": 0.0}, "Ca": {"Vzz_1e21_V_per_m2": 0.34, "asymmetry": 0.0, "isotope": "43Ca", "quadrupole_coupling_size_MHz": 0.336, "highest_NQR_line_MHz": 0.072}, "Mn": {"Vzz_1e21_V_per_m2": 0.187, "asymmetry": 0.0, "isotope": "55Mn", "quadrupole_coupling_size_MHz": 1.49, "highest_NQR_line_MHz": 0.448}, "Cl1": {"Vzz_1e21_V_per_m2": 6.05, "asymmetry": 0.68, "Vzz_axis": "towards a neighbouring Mn", "isotope": "35Cl", "quadrupole_coupling_size_MHz": 11.9, "highest_NQR_line_MHz": 6.42}, "Cl2": {"Vzz_1e21_V_per_m2": 4.19, "asymmetry": 0.96, "Vzz_axis": "at 82° to its shortest bond (to Li)", "isotope": "35Cl", "quadrupole_coupling_size_MHz": 8.29, "highest_NQR_line_MHz": 4.73}}}, "structure": {"cell": {"a": 6.51, "c": 17.919}, "sites": [["Li", "3a", 0, 0, 0], ["Li", "3a", 0, 0, 0.4978], ["Ca", "3a", 0, 0, 0.197], ["Mn", "3a", 0, 0, 0.6942], ["Cl", "9b", 0.0105, 0.3435, 0.7638], ["Cl", "9b", 0.0218, 0.7072, 0.6016]], "relaxed_in": "r²SCAN+U (U = 1.7 eV on Mn)", "starting_structure": "a calculated one from the Alexandria database"}, "ground_state": {"method": "r²SCAN+U", "program": "dft", "energy_above_hull_meV_per_atom": 22, "magnetic_order": "ferromagnetic", "kind_of_order_is_decided_in_this_method": false}, "notes_on_the_results": {"notes": ["By Löwdin's projections, Cl1's p orbital along the axis of Vzz holds 1.83 electrons, and the two across it 1.91 each on average; Cl2's p orbital along the axis of Vzz holds 1.84 electrons, and the two across it 1.91 each on average. These counts move charge from anions to cations, so they compare only between sites with like neighbours, and to about 0.03 electron. In our tests an imbalance of under 0.2 electron followed the gradient poorly.", "At Li2, Vzz is under 0.005 in size, and is counted as zero.", "Where the asymmetry is near 1, Vzz's sign and axis say little.", "The remaining notes are on the crystal's structure and ground state.", "The magnetic order is undecided, since the lowest states are too close to rank with confidence.", "The gap depends on the order: in r²SCAN+U and on the same k-points, another state, with opposed spins and no net moment, has a gap that is 0.06 eV wider."]}, "run_times": {"this_property": ["r²SCAN+U single point with electric field gradients (10 atoms, 6×6×6 k-mesh, spin-polarised): 18 s on 16 vCPUs (Intel Xeon).", "r²SCAN+U single point (10 atoms, 6×6×6 k-mesh, spin-polarised): 22 s on 16 vCPUs (Intel Xeon).", "Together these used 11 vCPU-minutes."]}}